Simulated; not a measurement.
{"series": "Ions by the loss of L from CoL (L neutral), in the gas", "what_changes": "the ligand L", "about": "These values are gathered from the members' own records, and the series may have further members that aren't given here. A pair of members is compared in the methods that have both. The methods disagree on it if two put it in opposite orders, each by more than any stated margin, and it's otherwise too close to tell if one is within that margin. Signs are counted likewise. A percentage is null where the mean size is within the margin. Agreement between methods doesn't show that they're right.", "quantities": [{"quantity": "the threshold at 0 K of dissociative ionisation, in eV", "methods_and_checks": ["A threshold is the least energy that an electron has to bring for the parts at rest, with no barrier or resonance calculated, and a negative one means that the step gives out energy. Single points in PySCF, in a triple-zeta basis with diffuse functions (quadruple zeta for CCSD(T)), on ωB97X-D3(BJ) structures, with a shared spin–orbit shift and, unless the value is vertical, zero-point energy. A member may never have been made. Each ion has the lowest form that any start reached. Other isomers weren't searched for, and may lie lower. The check that follows covers only the members that are marked as within it. On 16 measured thresholds of dissociative ionisation (of halomethanes, three hydrides and three carbonyls), ωB97M-V is off by a mean of 0.25 eV (2.1%), which passes the limit of 3% that was set beforehand, as do its trends."], "members": [{"member": "e⁻ + Co(C2H4) → Co⁺ + C2H4 + 2 e⁻ (L = C2H4, ethylene)", "note": "The methods disagree on the spin of Co(C2H4): the quartet is lower in PBE0-D3(BJ) and B2GP-PLYP-D3(BJ), by up to 0.09 eV. The relaxed Co(C2H4) is taken as the doublet in every method. In ωB97M-V, Co(C2H4) is a mixture of spins (⟨S²⟩ is 1.50, against 0.75 for a pure doublet), and no energy is corrected for that.", "ωB97M-V": 8.06, "PBE0-D3(BJ)": 8.4, "r²SCAN-D4": 9.08, "B2GP-PLYP-D3(BJ)": 7.54, "CCSD(T)": 8.39}, {"member": "e⁻ + Co(CO) → Co⁺ + CO + 2 e⁻ (L = CO, carbonyl)", "note": "ωB97M-V is 0.47 eV from CCSD(T) for this value, so the main value is unsure. CCSD(T) is unsure, since its triples move it by 0.80 eV for this value. Its own record has more doubts.", "ωB97M-V": 8.25, "PBE0-D3(BJ)": 8.7, "r²SCAN-D4": 9.58, "B2GP-PLYP-D3(BJ)": 8.42, "CCSD(T)": 8.72}, {"member": "e⁻ + Co(NO) → Co⁺ + NO + 2 e⁻ (L = NO, nitrosyl)", "note": "The methods disagree on the spin of Co(NO): the triplet is lower in r²SCAN-D4 and B2GP-PLYP-D3(BJ), by up to 0.36 eV. The relaxed Co(NO) is taken as the singlet in every method. In ωB97M-V, Co(NO) is a mixture of spins (⟨S²⟩ is 1.95, against 0.00 for a pure singlet), and no energy is corrected for that. Its own record has more doubts.", "ωB97M-V": 8.56, "PBE0-D3(BJ)": 8.99, "r²SCAN-D4": 9.83, "B2GP-PLYP-D3(BJ)": 7.97, "CCSD(T)": 8.73}, {"member": "e⁻ + Co(tmeda) → Co⁺ + tmeda + 2 e⁻ (L = tmeda, tetramethylethylenediamine)", "note": "The methods disagree on the spin of Co(tmeda): the doublet is lower in B2GP-PLYP-D3(BJ), by up to 0.25 eV. The relaxed Co(tmeda) is taken as the quartet in every method. In B2GP-PLYP-D3(BJ), Co(tmeda) slid away from the electronic state that it started in.", "ωB97M-V": 8.33, "PBE0-D3(BJ)": 8.6, "r²SCAN-D4": 9.16, "B2GP-PLYP-D3(BJ)": 8.06}, {"member": "e⁻ + Co(tBu-dad) → Co⁺ + tBu-dad + 2 e⁻ (L = tBu-dad, 1,4-di-tert-butyl-1,4-diazabutadiene)", "note": "The methods disagree on the spin of Co(tBu-dad): the doublet is lower in ωB97M-V, by up to 0.03 eV. The relaxed Co(tBu-dad) is taken as the quartet in every method.", "ωB97M-V": 9.35, "PBE0-D3(BJ)": 9.72, "r²SCAN-D4": 10.33, "B2GP-PLYP-D3(BJ)": 9.5}], "agreement": {"margin": 0.05, "all methods": {"on_each_member's_sign": {"agree": 5, "disagree": 0}, "on_each_pair's_order": {"agree": 7, "disagree": 3}}, "PBE0-D3(BJ) against ωB97M-V": {"on_each_member's_sign": {"agree": 5, "disagree": 0}, "on_each_pair's_order": {"agree": 9, "disagree": 1}, "mean_difference": 0.372, "mean_absolute_difference_as_percent_of_the_mean_size": 4.4, "mean_absolute_difference_in_changes_between_members_as_percent_of_their_mean_size": 15.6}, "r²SCAN-D4 against ωB97M-V": {"on_each_member's_sign": {"agree": 5, "disagree": 0}, "on_each_pair's_order": {"agree": 9, "disagree": 1}, "mean_difference": 1.09, "mean_absolute_difference_as_percent_of_the_mean_size": 12.8, "mean_absolute_difference_in_changes_between_members_as_percent_of_their_mean_size": 44.6}, "B2GP-PLYP-D3(BJ) against ωB97M-V": {"on_each_member's_sign": {"agree": 5, "disagree": 0}, "on_each_pair's_order": {"agree": 7, "disagree": 3}, "mean_difference": -0.212, "mean_absolute_difference_as_percent_of_the_mean_size": 4.0, "mean_absolute_difference_in_changes_between_members_as_percent_of_their_mean_size": 75.8}, "CCSD(T) against ωB97M-V": {"on_each_member's_sign": {"agree": 3, "disagree": 0}, "on_each_pair's_order": {"agree": 2, "disagree": 0, "too_close_to_tell": 1}, "mean_difference": 0.323, "mean_absolute_difference_as_percent_of_the_mean_size": 3.9, "mean_absolute_difference_in_changes_between_members_as_percent_of_their_mean_size": 60.0}}}, {"quantity": "the threshold at 0 K of dissociative attachment, with the electron on what remains, in eV", "methods_and_checks": ["A threshold is the least energy that an electron has to bring for the parts at rest, with no barrier or resonance calculated, and a negative one means that the step gives out energy. Single points in PySCF, in a triple-zeta basis with diffuse functions (quadruple zeta for CCSD(T)), on ωB97X-D3(BJ) structures, with a shared spin–orbit shift and, unless the value is vertical, zero-point energy. A member may never have been made. Each ion has the lowest form that any start reached. Other isomers weren't searched for, and may lie lower. Thresholds of attachment aren't checked against measurements."], "members": [{"member": "e⁻ + Co(C2H4) → Co⁻ + C2H4 (L = C2H4, ethylene)", "note": "The methods disagree on the spin of Co(C2H4): the quartet is lower in PBE0-D3(BJ) and B2GP-PLYP-D3(BJ), by up to 0.09 eV. The relaxed Co(C2H4) is taken as the doublet in every method. In ωB97M-V, Co(C2H4) is a mixture of spins (⟨S²⟩ is 1.50, against 0.75 for a pure doublet), and no energy is corrected for that.", "ωB97M-V": -0.19, "PBE0-D3(BJ)": -0.09, "r²SCAN-D4": 0.2, "B2GP-PLYP-D3(BJ)": -0.75, "CCSD(T)": -0.07}, {"member": "e⁻ + Co(CO) → Co⁻ + CO (L = CO, carbonyl)", "note": "In ωB97M-V, Co(CO) is a mixture of spins (⟨S²⟩ is 0.99, against 0.75 for a pure doublet), and no energy is corrected for that.", "ωB97M-V": 0.0, "PBE0-D3(BJ)": 0.21, "r²SCAN-D4": 0.69, "B2GP-PLYP-D3(BJ)": 0.13, "CCSD(T)": 0.26}, {"member": "e⁻ + Co(NO) → Co⁻ + NO (L = NO, nitrosyl)", "note": "The methods disagree on the spin of Co(NO): the triplet is lower in r²SCAN-D4 and B2GP-PLYP-D3(BJ), by up to 0.36 eV. The relaxed Co(NO) is taken as the singlet in every method. The double hybrid lies 0.64 eV outside the other functionals' range for this value. Either side may be wrong, as where one determinant describes a species badly. Its own record has more doubts.", "ωB97M-V": 0.26, "PBE0-D3(BJ)": 0.44, "r²SCAN-D4": 0.89, "B2GP-PLYP-D3(BJ)": -0.38, "CCSD(T)": 0.22}, {"member": "e⁻ + Co(tmeda) → Co⁻ + tmeda (L = tmeda, tetramethylethylenediamine)", "note": "The methods disagree on the spin of Co(tmeda): the doublet is lower in B2GP-PLYP-D3(BJ), by up to 0.25 eV. The relaxed Co(tmeda) is taken as the quartet in every method. In B2GP-PLYP-D3(BJ), Co(tmeda) slid away from the electronic state that it started in.", "ωB97M-V": 0.08, "PBE0-D3(BJ)": 0.11, "r²SCAN-D4": 0.27, "B2GP-PLYP-D3(BJ)": -0.22}, {"member": "e⁻ + Co(tBu-dad) → Co⁻ + tBu-dad (L = tBu-dad, 1,4-di-tert-butyl-1,4-diazabutadiene)", "note": "The methods disagree on the spin of Co(tBu-dad): the doublet is lower in ωB97M-V, by up to 0.03 eV. The relaxed Co(tBu-dad) is taken as the quartet in every method.", "ωB97M-V": 1.1, "PBE0-D3(BJ)": 1.23, "r²SCAN-D4": 1.44, "B2GP-PLYP-D3(BJ)": 1.21}], "agreement": {"margin": 0.05, "all methods": {"on_each_member's_sign": {"agree": 1, "disagree": 3, "too_close_to_tell": 1}, "on_each_pair's_order": {"agree": 7, "disagree": 3}}, "PBE0-D3(BJ) against ωB97M-V": {"on_each_member's_sign": {"agree": 4, "disagree": 0, "too_close_to_tell": 1}, "on_each_pair's_order": {"agree": 9, "disagree": 1}, "mean_difference": 0.13, "mean_absolute_difference_as_percent_of_the_mean_size": 39.9, "mean_absolute_difference_in_changes_between_members_as_percent_of_their_mean_size": 15.5}, "r²SCAN-D4 against ωB97M-V": {"on_each_member's_sign": {"agree": 3, "disagree": 1, "too_close_to_tell": 1}, "on_each_pair's_order": {"agree": 9, "disagree": 1}, "mean_difference": 0.448, "mean_absolute_difference_as_percent_of_the_mean_size": 137.4, "mean_absolute_difference_in_changes_between_members_as_percent_of_their_mean_size": 45.4}, "B2GP-PLYP-D3(BJ) against ωB97M-V": {"on_each_member's_sign": {"agree": 2, "disagree": 2, "too_close_to_tell": 1}, "on_each_pair's_order": {"agree": 7, "disagree": 3}, "mean_difference": -0.252, "mean_absolute_difference_as_percent_of_the_mean_size": 106.7, "mean_absolute_difference_in_changes_between_members_as_percent_of_their_mean_size": 77.8}, "CCSD(T) against ωB97M-V": {"on_each_member's_sign": {"agree": 2, "disagree": 0, "too_close_to_tell": 1}, "on_each_pair's_order": {"agree": 2, "disagree": 0, "too_close_to_tell": 1}, "mean_difference": 0.113, "mean_absolute_difference_as_percent_of_the_mean_size": 93.3, "mean_absolute_difference_in_changes_between_members_as_percent_of_their_mean_size": 66.7}}}, {"quantity": "the threshold at 0 K of dissociative attachment, with the electron on what is lost, in eV", "methods_and_checks": ["A threshold is the least energy that an electron has to bring for the parts at rest, with no barrier or resonance calculated, and a negative one means that the step gives out energy. Single points in PySCF, in a triple-zeta basis with diffuse functions (quadruple zeta for CCSD(T)), on ωB97X-D3(BJ) structures, with a shared spin–orbit shift and, unless the value is vertical, zero-point energy. A member may never have been made. Each ion has the lowest form that any start reached. Other isomers weren't searched for, and may lie lower. Thresholds of attachment aren't checked against measurements."], "members": [{"member": "e⁻ + Co(NO) → Co + NO⁻ (L = NO, nitrosyl)", "note": "The methods disagree on the spin of Co(NO): the triplet is lower in r²SCAN-D4 and B2GP-PLYP-D3(BJ), by up to 0.36 eV. The relaxed Co(NO) is taken as the singlet in every method. The double hybrid lies 0.68 eV outside the other functionals' range for this value. Either side may be wrong, as where one determinant describes a species badly. Its own record has more doubts.", "ωB97M-V": 1.15, "PBE0-D3(BJ)": 1.11, "r²SCAN-D4": 1.5, "B2GP-PLYP-D3(BJ)": 0.43, "CCSD(T)": 1.27}, {"member": "e⁻ + Co(tBu-dad) → Co + tBu-dad⁻ (L = tBu-dad, 1,4-di-tert-butyl-1,4-diazabutadiene)", "note": "The methods disagree on the spin of Co(tBu-dad): the doublet is lower in ωB97M-V, by up to 0.03 eV. The relaxed Co(tBu-dad) is taken as the quartet in every method.", "ωB97M-V": 1.93, "PBE0-D3(BJ)": 1.81, "r²SCAN-D4": 1.92, "B2GP-PLYP-D3(BJ)": 1.98}], "agreement": {"margin": 0.05, "all methods": {"on_each_member's_sign": {"agree": 2, "disagree": 0}, "on_each_pair's_order": {"agree": 1, "disagree": 0}}, "PBE0-D3(BJ) against ωB97M-V": {"on_each_member's_sign": {"agree": 2, "disagree": 0}, "on_each_pair's_order": {"agree": 1, "disagree": 0}, "mean_difference": -0.08, "mean_absolute_difference_as_percent_of_the_mean_size": 5.2, "mean_absolute_difference_in_changes_between_members_as_percent_of_their_mean_size": 10.3}, "r²SCAN-D4 against ωB97M-V": {"on_each_member's_sign": {"agree": 2, "disagree": 0}, "on_each_pair's_order": {"agree": 1, "disagree": 0}, "mean_difference": 0.17, "mean_absolute_difference_as_percent_of_the_mean_size": 11.7, "mean_absolute_difference_in_changes_between_members_as_percent_of_their_mean_size": 46.2}, "B2GP-PLYP-D3(BJ) against ωB97M-V": {"on_each_member's_sign": {"agree": 2, "disagree": 0}, "on_each_pair's_order": {"agree": 1, "disagree": 0}, "mean_difference": -0.335, "mean_absolute_difference_as_percent_of_the_mean_size": 25.0, "mean_absolute_difference_in_changes_between_members_as_percent_of_their_mean_size": 98.7}}}]}